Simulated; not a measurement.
{"step": "SiH3CH3* → CH3* + SiH3*", "covered_by": "CO*, 12 in the cell, or 9.7 a nm²", "face": "tetragonal MoSi₂(112)", "about": "Part of a network of reactions for the thermal atomic layer deposition of MoSi2 on itself. The slab was cut from the crystal at rev-vdW-DF2's lattice (a = 3.215, c = 7.867 Å), and is 8.3 Å thick, with its lowest 57% of atoms held and Si outermost. In rev-vdW-DF2 it had the lowest surface energy of 19 endings of 9 low-index faces that aren't polar, each in its smallest cell, at chemical potentials midway between those of the film's equilibria with its two neighbouring solids. In rev-vdW-DF2's tests of this slab with Cl, CO and an adatom, a finer k-mesh than the energies' moved an energy of adsorption by up to 0.02 eV (1.8%), a wider cell (where the site was the same) by 0.03 eV (2.3%), and more held layers by 0.09 eV (7.4%), where the percentages are of those energies' mean size. Its outer atoms shift off their symmetric places, in patterns that lie within 0.02 eV a cell of one another. The film is taken to be this form of the crystal, though it may grow in another, or be amorphous.", "method": "Plane-wave PAW DFT in our DFT code. rev-vdW-DF2 made the structures and vibrations, from starts that learned potentials proposed, and r²SCAN+rVV10, optB88-vdW and RPBE are single points on those structures. optB88-vdW is close kin to rev-vdW-DF2, so their agreement shows little. RPBE has no dispersion, so it binds large fragments too weakly, to the slab and to each other. A star marks what is adsorbed. Energies are electronic, with no zero-point energy unless they say so. PET-MAD ran with D3 dispersion. The slab is Mo24Si60, with its lowest 48 atoms held, in a cell of 1.24 nm² by 25 Å, with a dipole correction. Its k-mesh is 2×2 shifted for structures and 3×3 for energies, which are extrapolated from a Gaussian smearing of 0.2 eV. Each energy had a search for lower electronic states. rev-vdW-DF2's also tested for a magnet, and the other methods have spin only where it found one. In a bond or a structure the slab's atoms are marked (s) and the layer's (l), and z is from the slab's highest atom under the layer alone. Atoms count as bonded within 1.22 times the sum of their covalent radii plus 0.1 Å, and hollows of different stacking aren't told apart. Wavenumbers are with the slab held still, so by the reduced mass the stretch of a bond to one of its atoms is too low, by up to about half where that atom is much the lighter. The layer is held still too, so the stretch of a heavy atom's bond to one of its light atoms can be several times too low. The layer's copies are spectators, and whatever the equation names is added to them. Every structure has that same count, which stay whole on the slab but are arranged anew, and its energy is taken against the layer alone, as its own search arranged it, which needn't be the lowest way. What is added can squeeze the spectators into the rest of a small cell, which can cost more than on a wide face at this coverage. Only a metal atom that is added, bare or in a complex, may bond to spectators, and not if one of its ligands is their like. Any other bond to one counts as another species, and so as another step. Whether such a layer would form, or last at a process's temperature, isn't tested here. Each reactant and product is at its lowest found, in a cell of its own with the whole layer. But SiH3CH3* was sought by landing the free molecule, so a lower form may lie behind a barrier. A path may pass through such a form, and the values still count from the given one.", "the_layer_alone_in_rev-vdW-DF2": {"copies_by_their_bonds": {"C to 2 Si": 5, "C to 1 Mo": 3, "C to 1 Mo and 1 Si": 2, "C to 2 Si; O to 1 Si": 1, "C to 1 Si": 1}, "it_rebuilds_the_face": "It moves atoms of the slab by up to about 1.7 Å."}, "search": "The learned potential PET-MAD began 18 scans and 40 guesses with the bonds half made, tried tops in 112 further arrangements of the spectators, and refined the lowest. A further search put DFT's top on the clean face among the spectators. DFT tried only the lowest few paths, and a lower one may exist. Moves between sites, of the spectators too, are taken to be faster than the step.", "known_errors": ["Against 15 barriers of small molecules on Ru, Rh, Ir and NiAl, derived from measurements (three are those of functionals that match molecular beams, one of them RPBE), the mean absolute error was 0.41 eV (46% of the mean size) in rev-vdW-DF2, 0.50 (55%) in r²SCAN+rVV10, 0.35 (39%) in optB88-vdW and 0.16 (18%) in RPBE. On average rev-vdW-DF2 put the 7 from the gas 0.56 eV (77%) too low, the 5 splittings on the surface 0.29 eV (31%) too low and the 3 recombinations 0.28 eV (22%) too high. In rev-vdW-DF2, 29 differences between them of over 0.2 eV (0.87 on average) were 58% off, and 86% had the right sign. So rev-vdW-DF2 missed our pass mark (0.2 eV and 25%, with differences under 50% off and 85% right in sign). RPBE met it. Trends between faces are barely tested. No measured case had a halogen, a precursor or a large ligand, or was on Mo or a silicide.", "That check is of clean faces. Among spectators only two values were checked, water's binding among O on Ru and CO's barrier to burning among O on Rh (with 0.44 of a layer, against the measured 0.5), and the mean absolute error was 0.18 eV (20% of the mean size) in rev-vdW-DF2, 0.33 (37%) in r²SCAN+rVV10, 0.18 (21%) in optB88-vdW and 0.27 (30%) in RPBE. These are too few for a pass.", "A lower arrangement may exist. A fragment that is no step's reactant has seldom had such a start.", "Of 161 random states and tops on covered faces, a search twice as long from another seed found one lower by over 0.1 eV for 29 (18%), by 1.12 eV at most, and only a higher one for 25. It found one for 1 of the 2 that had none.", "In 14 random cases with no spin in the narrower cells, VASP's r²SCAN+rVV10 gave the saddles' heights over their two ends within 0.008 eV of this program's on average (1.0% of their mean size), and 0.04 eV at worst."], "outcome": "On the lowest proposed path DFT couldn't converge this step's saddle, so the barrier is only an estimate, which may be too high or too low. The top is no stationary point: DFT relaxed it with its reacting coordinates held where PET-MAD's path was highest, and with springs on any other bond within the adsorbate that was about to part. ", "top_above_the_reactants_eV": {"clean": {"r²SCAN+rVV10": 1.25, "optB88-vdW": 1.35, "RPBE": 1.48}}, "top_above_the_free_molecule_eV": {"clean": {"rev-vdW-DF2": 0.93, "r²SCAN+rVV10": 0.93, "optB88-vdW": 0.97, "RPBE": 1.62}}, "top_above_the_products_eV": {"clean": {"rev-vdW-DF2": 2.34, "r²SCAN+rVV10": 2.49, "optB88-vdW": 2.43, "RPBE": 2.56}}, "reaction_energy_eV": {"clean": {"rev-vdW-DF2": -1.09, "r²SCAN+rVV10": -1.25, "optB88-vdW": -1.08, "RPBE": -1.08}}, "in_rev-vdW-DF2": {"apart": {"SiH3CH3*": "no bond to the slab", "CH3*": "C to 1 Si", "SiH3*": "Si to 1 Si"}, "at_the_top": {"bonds_to_the_slab_Å": {"C1–Si(s)": [2.12], "Si5–Si(s)": [2.58]}, "own_bonds_Å": {"C1–H2": 1.1, "C1–H3": 1.09, "C1–H4": 1.11, "C1–Si5": 2.35, "Si5–H6": 1.49, "Si5–H7": 1.48, "Si5–H8": 1.48}, "bader_charge_e": -0.0, "bader_charges_e": {"C1": -0.64, "H2": 0.05, "H3": 0.08, "H4": 0.05, "Si5": 2.28, "H6": -0.57, "H7": -0.62, "H8": -0.62}, "work_function_eV": {"the_layer_alone": 6.0, "with_it": 5.16}, "wavenumbers_cm-1": "322i 85 97 177 186 281 328 352 469 605 651 746 834 896 954 1183 1374 1401 2178 2221 2224 2839 2972 3060", "to_the_nearest_spectators_Å": ["H3–O(l) 2.29", "H6–O(l) 2.51", "H4–C(l) 2.70"]}}, "notes": ["In RPBE the reactant lies above the free molecule at this structure, so barriers and rates from that state mean little there."], "doubts": ["Some of these results are doubtful; see the notes after them."], "notes_on_the_results": {"doubts": ["SiH3CH3*, with the layer, moves an atom of the slab by about 2.31 Å, so it doesn't simply lie on the face as that was cut.", "In rev-vdW-DF2 1 of 6 starts of SiH3CH3* didn't stay as they were. The lowest of those moved an atom of the surface by 2.7 Å, 0.72 eV below the given state, which may be short-lived.", "CH3*, with the layer, moves an atom of the slab by about 1.67 Å, so it doesn't simply lie on the face as that was cut.", "In rev-vdW-DF2 2 of 5 starts of CH3* didn't stay as they were. The lowest of those moved an atom of the surface by 2.6 Å, 1.13 eV below the given state, which may be short-lived.", "SiH3*, with the layer, moves an atom of the slab by about 1.7 Å, so it doesn't simply lie on the face as that was cut.", "In rev-vdW-DF2 3 of 4 starts of SiH3* didn't stay as they were. The lowest of those moved an atom of the surface by 2.6 Å, 1.02 eV below the given state, which may be short-lived.", "The clean face's top moves distant atoms of the slab by up to 0.45 Å, so its energy may include a change of the face itself."]}, "run_times": ["a search for a fragment's layers with the learned potential PET-MAD (128 atoms): 5,764 s on 16 vCPUs (AMD EPYC).", "anneals by molecular dynamics, and relaxations with a learned potential, and not DFT (108 atoms): 107 s on one shared H100.", "relaxations with a learned potential, and not DFT (108 atoms): 2 s on one shared H100.", "rev-vdW-DF2 relaxation of a slab in our DFT code, 5 runs (108 atoms): 135 to 263 s each on 16 vCPUs (AMD EPYC).", "rev-vdW-DF2 single point on a slab in our DFT code, with a search for lower electronic states, 3 runs (108 to 116 atoms): 59 to 698 s each on 16 vCPUs (AMD EPYC, Intel Xeon).", "a search for a fragment's poses with the learned potential PET-MAD (92 atoms): 334 s on 16 vCPUs (AMD EPYC).", "a search for a step's saddles with the learned potential PET-MAD, 3 runs (92 to 116 atoms): 1,409 to 2,415 s each on 16 vCPUs (AMD EPYC, Intel Xeon).", "a search for a fragment's poses among spectators with the learned potential PET-MAD (116 atoms): 1,423 s on 16 vCPUs (Intel Xeon).", "rev-vdW-DF2 search for a saddle and its ends in our DFT code, with the learned potential PET-MAD choosing the steps (116 atoms): 5,303 s on 16 vCPUs (Intel Xeon).", "r²SCAN+rVV10 single point on a slab in our DFT code, with a search for lower electronic states, 2 runs (108 to 116 atoms): 187 to 673 s each on 16 vCPUs (AMD EPYC, Intel Xeon).", "optB88-vdW single point on a slab in our DFT code, with a search for lower electronic states, 2 runs (108 to 116 atoms): 57 to 85 s each on 16 vCPUs (AMD EPYC, Intel Xeon).", "RPBE single point on a slab in our DFT code, with a search for lower electronic states, 2 runs (108 to 116 atoms): 50 to 69 s each on 16 vCPUs (AMD EPYC, Intel Xeon).", "rev-vdW-DF2 force constants of an adsorbate by finite differences in our DFT code, 2 runs (116 atoms): 606 to 704 s each on 16 vCPUs (Intel Xeon)."]}